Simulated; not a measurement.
{"formula": "CdGeO3", "space_group": "Pnma", "property": "electric field gradients and quadrupole couplings", "method": {"name": "r²SCAN", "program": "dft", "known_error": "In our tests on 74 crystals, 83 quadrupole couplings of various elements lay typically 10% from the measured ones, and within 25% four times in five, though small ones can be far off."}, "notes": ["The gradients are for atoms at rest. Vzz is the tensor's principal value of largest size. A coupling is the size of eQVzz/h, for the isotope's tabulated quadrupole moment Q (Stone, IAEA, INDC(NDS)-0833, 2021). A site's number counts its element's sites in the structure's order.", "The remaining notes are on the crystal's structure and ground state.", "The gap of an oxide of Zn, Cd, In or tetravalent Sn in r²SCAN is often half the real one."], "caution": "The crystal's structure or ground state is in some doubt; see the notes after the results.", "values": {"sites": {"Cd": {"Vzz_1e21_V_per_m2": -6.6, "asymmetry": 0.27}, "Ge": {"Vzz_1e21_V_per_m2": -1.34, "asymmetry": 0.49, "isotope": "73Ge", "quadrupole_coupling_size_MHz": 6.33, "highest_NQR_line_MHz": 1.03}, "O1": {"Vzz_1e21_V_per_m2": 9.98, "asymmetry": 0.42, "Vzz_axis": "along b", "isotope": "17O", "quadrupole_coupling_size_MHz": 6.18, "highest_NQR_line_MHz": 1.79}, "O2": {"Vzz_1e21_V_per_m2": 10.4, "asymmetry": 0.37, "Vzz_axis": "at 14° to its shortest bond (to Ge)", "isotope": "17O", "quadrupole_coupling_size_MHz": 6.46, "highest_NQR_line_MHz": 1.89}}}, "structure": {"cell": {"a": 5.279, "b": 7.445, "c": 5.225}, "sites": [["Cd", "4c", 0.0346, 0.25, 0.492], ["Ge", "4a", 0, 0, 0], ["O", "4c", 0.4746, 0.25, 0.5874], ["O", "8d", 0.2106, 0.5459, 0.7069]], "relaxed_in": "r²SCAN", "starting_structure": "a calculated one from the Materials Project"}, "ground_state": {"method": "r²SCAN", "program": "dft", "energy_above_hull_meV_per_atom": 82, "magnetic_order": "none"}, "notes_on_the_results": {"notes": ["By Löwdin's projections, O1's p orbital along the axis of Vzz holds 1.52 electrons, and the two across it 1.81 each on average; O2's p orbital along the axis of Vzz holds 1.52 electrons, and the two across it 1.82 each on average. These counts move charge from anions to cations, so they compare only between sites with like neighbours, and to about 0.03 electron. In our tests such counts followed large changes of a gradient, but not always those of about 10%.", "The remaining notes are on the crystal's structure and ground state.", "Another structure of this formula, one from the Materials Project in space group I4_1/a, lies 77 meV per atom below the crystal."]}, "run_times": {"this_property": ["r²SCAN single point with electric field gradients (20 atoms, 200 k-points): 17 s on 4 vCPUs (AMD EPYC).", "r²SCAN single point (20 atoms, 200 k-points): 31 s on 4 vCPUs (AMD EPYC).", "Together these used 3.2 vCPU-minutes."]}}